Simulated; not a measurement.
{"material": "amorphous Al₁O₁.₂₉N₀.₁₄ on GaN", "family": "amorphous insulators on GaN and silicon carbide", "design": {"channel": "GaN", "host": "Al", "guest": null, "share": 0.4, "nitrogen": 0.1}, "what": "one periodic stack of amorphous Al₁O₁.₂₉N₀.₁₄ and GaN(0001), with two interfaces", "formula": "Al55Ga120H18N129O78", "method": "Quenched from the melt with the learned potential PET-MAD, and partly relaxed in r²SCAN with the channel's inner planes held. The barriers use this stack's line-up, HSE06 edges for the channel, and dielectric-dependent PBE0 edges for the vibrating glass. The channel is two mirrored halves, whose backs are capped with hydrogen and face each other across a gap.", "check_against_measurements": {"summary": "Barriers for holes were compared with 18 photoemission values from three groups, mostly of simple oxides on GaN. A change of insulator within one group's values was 0.63 eV off, against 1.03 eV for predicting no change, but among the metal oxides alone it was hardly better than predicting no change. Barriers for electrons failed the same check (1.6 eV off, no better than no change), and oxynitrides, the interface's own dipole and the other properties are unchecked.", "properties": {"barrier for holes": {"bar": "missed, with an error in a change of 0.63 eV, where 0.5 was allowed and predicting no change gives 1.03", "least_change_taken_as_resolved": "0.65 eV"}}, "failed": {"barrier for electrons": "an error in a change of 1.63 eV, against a bar of 0.50 and 1.60 for predicting no change"}}, "known_limit": "Against 12 measured cases on GaN and SiC, ten of this method's conduction edges were within about 0.8 eV, as often high as low. MgO's was about 3 eV too low, and that of an oxide of Al and Ti 1.5 eV too high. So a change in the barrier for electrons between insulators was no better than predicting none.", "caveats": ["By our own rule, a cell is partly crystallised if its cations' strongest Bragg peak is over half a perfect crystal's. Glassy ones have 0.15 to 0.4 of it, and some lie between.", "The hybrid's gaps of these glasses can miss those of real films by about 2 eV either way. Silica's is 9.9 eV against a measured 8.9 (Afanas'ev and Stesmans, 2000), and MgO's barriers on GaN are 2.3 eV for holes and 0.1 for electrons, against a measured 1.2 and 2.8 (Supardan and colleagues, 2019)."], "against_photoemission": "This very pair wasn't compared. In the check's Al₂O₃ on GaN, the insulator's conduction edge over the channel's valence edge is 0.13 eV above the median of 3 series of measurements (whose values span 0.8 eV), and the barrier for holes is within 0.1 eV of the median of 2 series of measurements (whose values span 0.8 eV). Nitrogen moves the valence edge, and this design may miss by another amount.", "quench_ps": 13.8, "partly_crystallised": false, "strongest_bragg_peak_of_the_cations": 0.188, "barriers_ev": {"electrons": 1.774, "holes": 1.552}, "r2scan_gap_at_one_k_point_ev": 1.538, "largest_force_left_ev_angstrom": 0.109, "structure_from_learned_potential": {"lattice_angstrom": [[9.567, 5.524, 0.0], [-9.567, 5.524, 0.0], [0.0, 0.0, 45.757]], "sites_fractional": [["Ga", 0.0131, 0.506, 0.6133], ["Ga", 0.1728, 0.8346, 0.6115], ["Ga", 0.0068, 0.9969, 0.6124], ["Ga", 0.1784, 0.3315, 0.6118], ["Ga", 0.3406, 0.6616, 0.6127], ["Ga", 0.3485, 0.1591, 0.6175], ["Ga", 0.5069, 0.4959, 0.6154], ["Ga", 0.6729, 0.8343, 0.6104], ["Ga", 0.5163, 0.0034, 0.6144], ["Ga", 0.6824, 0.3418, 0.616], ["Ga", 0.8377, 0.6718, 0.6101], ["Ga", 0.8452, 0.1684, 0.6141], ["N", 0.1773, 0.6693, 0.5989], ["N", 0.346, 0.9982, 0.5998], ["N", 0.18, 0.1628, 0.6004], ["N", 0.3425, 0.4972, 0.5985], ["N", 0.5037, 0.8328, 0.5996], ["N", 0.5074, 0.3296, 0.6013], ["N", 0.6665, 0.6637, 0.598], ["N", 0.8412, 0.0012, 0.5985], ["N", 0.6797, 0.1716, 0.5998], ["N", 0.8449, 0.5061, 0.5995], ["N", 0.0065, 0.834, 0.5972], ["N", 0.0098, 0.3357, 0.6002], ["Ga", 0.1678, 0.667, 0.5563], ["Ga", 0.3355, 0.0008, 0.5569], ["Ga", 0.1693, 0.1657, 0.5571], ["Ga", 0.3351, 0.4997, 0.5563], ["Ga", 0.4997, 0.8337, 0.5564], ["Ga", 0.5004, 0.3324, 0.5579], ["Ga", 0.6654, 0.6653, 0.5558], ["Ga", 0.8347, 0.0008, 0.5561], ["Ga", 0.6684, 0.1677, 0.5571], ["Ga", 0.8342, 0.4999, 0.5566], ["Ga", 0.0007, 0.8337, 0.5554], ["Ga", 0.0008, 0.3333, 0.5568], ["N", 0.0, 0.5, 0.5424], ["N", 0.1667, 0.8333, 0.5424], ["N", 0.0, 0.0, 0.5424], ["N", 0.1667, 0.3333, 0.5424], ["N", 0.3333, 0.6667, 0.5424], ["N", 0.3333, 0.1667, 0.5424], ["N", 0.5, 0.5, 0.5424], ["N", 0.6667, 0.8333, 0.5424], ["N", 0.5, 0.0, 0.5424], ["N", 0.6667, 0.3333, 0.5424], ["N", 0.8333, 0.6667, 0.5424], ["N", 0.8333, 0.1667, 0.5424], ["Ga", 0.0, 0.5, 0.4997], ["Ga", 0.1667, 0.8333, 0.4997], ["Ga", 0.0, 0.0, 0.4997], ["Ga", 0.1667, 0.3333, 0.4997], ["Ga", 0.3333, 0.6667, 0.4997], ["Ga", 0.3333, 0.1667, 0.4997], ["Ga", 0.5, 0.5, 0.4997], ["Ga", 0.6667, 0.8333, 0.4997], ["Ga", 0.5, 0.0, 0.4997], ["Ga", 0.6667, 0.3333, 0.4997], ["Ga", 0.8333, 0.6667, 0.4997], ["Ga", 0.8333, 0.1667, 0.4997], ["N", 0.1667, 0.6667, 0.4857], ["N", 0.3333, 1.0, 0.4857], ["N", 0.1667, 0.1667, 0.4857], ["N", 0.3333, 0.5, 0.4857], ["N", 0.5, 0.8333, 0.4857], ["N", 0.5, 0.3333, 0.4857], ["N", 0.6667, 0.6667, 0.4857], ["N", 0.8333, 1.0, 0.4857], ["N", 0.6667, 0.1667, 0.4857], ["N", 0.8333, 0.5, 0.4857], ["N", 0.0, 0.8333, 0.4857], ["N", 1.0, 0.3333, 0.4857], ["Ga", 0.1667, 0.6667, 0.4429], ["Ga", 0.3333, 1.0, 0.4429], ["Ga", 0.1667, 0.1667, 0.4429], ["Ga", 0.3333, 0.5, 0.4429], ["Ga", 0.5, 0.8333, 0.4429], ["Ga", 0.5, 0.3333, 0.4429], ["Ga", 0.6667, 0.6667, 0.4429], ["Ga", 0.8333, 1.0, 0.4429], ["Ga", 0.6667, 0.1667, 0.4429], ["Ga", 0.8333, 0.5, 0.4429], ["Ga", 0.0, 0.8333, 0.4429], ["Ga", 1.0, 0.3333, 0.4429], ["N", 0.0, 0.5, 0.4289], ["N", 0.1667, 0.8333, 0.4289], ["N", 0.0, 0.0, 0.4289], ["N", 0.1667, 0.3333, 0.4289], ["N", 0.3333, 0.6667, 0.4289], ["N", 0.3333, 0.1667, 0.4289], ["N", 0.5, 0.5, 0.4289], ["N", 0.6667, 0.8333, 0.4289], ["N", 0.5, 0.0, 0.4289], ["N", 0.6667, 0.3333, 0.4289], ["N", 0.8333, 0.6667, 0.4289], ["N", 0.8333, 0.1667, 0.4289], ["Ga", 0.0, 0.5, 0.3861], ["Ga", 0.1667, 0.8333, 0.3861], ["Ga", 0.0, 0.0, 0.3861], ["Ga", 0.1667, 0.3333, 0.3861], ["Ga", 0.3333, 0.6667, 0.3861], ["Ga", 0.3333, 0.1667, 0.3861], ["Ga", 0.5, 0.5, 0.3861], ["Ga", 0.6667, 0.8333, 0.3861], ["Ga", 0.5, 0.0, 0.3861], ["Ga", 0.6667, 0.3333, 0.3861], ["Ga", 0.8333, 0.6667, 0.3861], ["Ga", 0.8333, 0.1667, 0.3861], ["N", 0.1667, 0.6667, 0.3722], ["N", 0.3333, 1.0, 0.3722], ["N", 0.1667, 0.1667, 0.3722], ["N", 0.3333, 0.5, 0.3722], ["N", 0.5, 0.8333, 0.3722], ["N", 0.5, 0.3333, 0.3722], ["N", 0.6667, 0.6667, 0.3722], ["N", 0.8333, 1.0, 0.3722], ["N", 0.6667, 0.1667, 0.3722], ["N", 0.8333, 0.5, 0.3722], ["N", 0.0, 0.8333, 0.3722], ["N", 1.0, 0.3333, 0.3722], ["H", 0.3333, 1.0, 0.3499], ["H", 0.1667, 0.1667, 0.3499], ["H", 0.3333, 0.5, 0.3499], ["H", 0.5, 0.8333, 0.3499], ["H", 0.6667, 0.6667, 0.3499], ["H", 0.6667, 0.1667, 0.3499], ["H", 0.8333, 0.5, 0.3499], ["H", 0.0, 0.8333, 0.3499], ["H", 1.0, 0.3333, 0.3499], ["Ga", 0.9945, 0.4976, 0.9985], ["Ga", 0.163, 0.8355, 0.0003], ["Ga", 0.9981, 0.0034, 0.0029], ["Ga", 0.1605, 0.3335, 0.9975], ["Ga", 0.3265, 0.6627, 0.9995], ["Ga", 0.3323, 0.1665, 0.002], ["Ga", 0.4936, 0.5018, 0.0023], ["Ga", 0.6654, 0.8386, 0.9934], ["Ga", 0.4999, 0.0016, 0.9995], ["Ga", 0.6651, 0.3384, 0.0017], ["Ga", 0.8309, 0.6717, 0.002], ["Ga", 0.8216, 0.1526, 0.0014], ["N", 0.1607, 0.6664, 0.0125], ["N", 0.3312, 0.9982, 0.0141], ["N", 0.1675, 0.1721, 0.0135], ["N", 0.3235, 0.4961, 0.0146], ["N", 0.497, 0.8319, 0.0115], ["N", 0.4975, 0.3346, 0.0149], ["N", 0.6624, 0.6681, 0.0139], ["N", 0.8292, 0.991, 0.0158], ["N", 0.662, 0.1701, 0.0143], ["N", 0.8337, 0.5038, 0.0138], ["N", 0.001, 0.8366, 0.015], ["N", 0.9917, 0.3279, 0.0124], ["Ga", 0.1662, 0.6666, 0.0562], ["Ga", 0.3335, 0.9993, 0.0569], ["Ga", 0.167, 0.1685, 0.0568], ["Ga", 0.3315, 0.4991, 0.0569], ["Ga", 0.501, 0.8329, 0.0553], ["Ga", 0.5001, 0.3339, 0.0574], ["Ga", 0.6663, 0.6682, 0.0563], ["Ga", 0.8316, 0.9973, 0.0573], ["Ga", 0.6659, 0.1669, 0.057], ["Ga", 0.8341, 0.5007, 0.0568], ["Ga", 0.0005, 0.8338, 0.0574], ["Ga", 0.9993, 0.3325, 0.056], ["N", 0.0, 0.5, 0.0707], ["N", 0.1667, 0.8333, 0.0707], ["N", 0.0, 0.0, 0.0707], ["N", 0.1667, 0.3333, 0.0707], ["N", 0.3333, 0.6667, 0.0707], ["N", 0.3333, 0.1667, 0.0707], ["N", 0.5, 0.5, 0.0707], ["N", 0.6667, 0.8333, 0.0707], ["N", 0.5, 0.0, 0.0707], ["N", 0.6667, 0.3333, 0.0707], ["N", 0.8333, 0.6667, 0.0707], ["N", 0.8333, 0.1667, 0.0707], ["Ga", 0.0, 0.5, 0.1135], ["Ga", 0.1667, 0.8333, 0.1135], ["Ga", 0.0, 0.0, 0.1135], ["Ga", 0.1667, 0.3333, 0.1135], ["Ga", 0.3333, 0.6667, 0.1135], ["Ga", 0.3333, 0.1667, 0.1135], ["Ga", 0.5, 0.5, 0.1135], ["Ga", 0.6667, 0.8333, 0.1135], ["Ga", 0.5, 0.0, 0.1135], ["Ga", 0.6667, 0.3333, 0.1135], ["Ga", 0.8333, 0.6667, 0.1135], ["Ga", 0.8333, 0.1667, 0.1135], ["N", 0.1667, 0.6667, 0.1275], ["N", 0.3333, 1.0, 0.1275], ["N", 0.1667, 0.1667, 0.1275], ["N", 0.3333, 0.5, 0.1275], ["N", 0.5, 0.8333, 0.1275], ["N", 0.5, 0.3333, 0.1275], ["N", 0.6667, 0.6667, 0.1275], ["N", 0.8333, 1.0, 0.1275], ["N", 0.6667, 0.1667, 0.1275], ["N", 0.8333, 0.5, 0.1275], ["N", 0.0, 0.8333, 0.1275], ["N", 1.0, 0.3333, 0.1275], ["Ga", 0.1667, 0.6667, 0.1703], ["Ga", 0.3333, 1.0, 0.1703], ["Ga", 0.1667, 0.1667, 0.1703], ["Ga", 0.3333, 0.5, 0.1703], ["Ga", 0.5, 0.8333, 0.1703], ["Ga", 0.5, 0.3333, 0.1703], ["Ga", 0.6667, 0.6667, 0.1703], ["Ga", 0.8333, 1.0, 0.1703], ["Ga", 0.6667, 0.1667, 0.1703], ["Ga", 0.8333, 0.5, 0.1703], ["Ga", 0.0, 0.8333, 0.1703], ["Ga", 1.0, 0.3333, 0.1703], ["N", 0.0, 0.5, 0.1843], ["N", 0.1667, 0.8333, 0.1843], ["N", 0.0, 0.0, 0.1843], ["N", 0.1667, 0.3333, 0.1843], ["N", 0.3333, 0.6667, 0.1843], ["N", 0.3333, 0.1667, 0.1843], ["N", 0.5, 0.5, 0.1843], ["N", 0.6667, 0.8333, 0.1843], ["N", 0.5, 0.0, 0.1843], ["N", 0.6667, 0.3333, 0.1843], ["N", 0.8333, 0.6667, 0.1843], ["N", 0.8333, 0.1667, 0.1843], ["Ga", 0.0, 0.5, 0.227], ["Ga", 0.1667, 0.8333, 0.227], ["Ga", 0.0, 0.0, 0.227], ["Ga", 0.1667, 0.3333, 0.227], ["Ga", 0.3333, 0.6667, 0.227], ["Ga", 0.3333, 0.1667, 0.227], ["Ga", 0.5, 0.5, 0.227], ["Ga", 0.6667, 0.8333, 0.227], ["Ga", 0.5, 0.0, 0.227], ["Ga", 0.6667, 0.3333, 0.227], ["Ga", 0.8333, 0.6667, 0.227], ["Ga", 0.8333, 0.1667, 0.227], ["N", 0.1667, 0.6667, 0.241], ["N", 0.3333, 1.0, 0.241], ["N", 0.1667, 0.1667, 0.241], ["N", 0.3333, 0.5, 0.241], ["N", 0.5, 0.8333, 0.241], ["N", 0.5, 0.3333, 0.241], ["N", 0.6667, 0.6667, 0.241], ["N", 0.8333, 1.0, 0.241], ["N", 0.6667, 0.1667, 0.241], ["N", 0.8333, 0.5, 0.241], ["N", 0.0, 0.8333, 0.241], ["N", 1.0, 0.3333, 0.241], ["H", 0.3333, 1.0, 0.2633], ["H", 0.1667, 0.1667, 0.2633], ["H", 0.3333, 0.5, 0.2633], ["H", 0.5, 0.8333, 0.2633], ["H", 0.6667, 0.6667, 0.2633], ["H", 0.6667, 0.1667, 0.2633], ["H", 0.8333, 0.5, 0.2633], ["H", 0.0, 0.8333, 0.2633], ["H", 1.0, 0.3333, 0.2633], ["O", 0.1971, 0.3426, 0.8191], ["Al", 0.6017, 0.6778, 0.7383], ["O", 0.8808, 0.8382, 0.9154], ["O", 0.6635, 0.8394, 0.6515], ["Al", 0.7296, 0.6853, 0.9338], ["O", 0.1875, 0.5861, 0.854], ["Al", 0.8187, 0.4204, 0.9369], ["Al", 0.1469, 0.022, 0.7296], ["Al", 0.5708, 0.1813, 0.6699], ["O", 0.923, 0.6431, 0.6893], ["O", 0.9723, 0.2773, 0.86], ["O", 0.1162, 0.3171, 0.9548], ["O", 0.3897, 0.117, 0.6574], ["O", 0.3147, 0.61, 0.652], ["Al", 0.8176, 0.6283, 0.7199], ["O", 0.9919, 0.0322, 0.8577], ["Al", 0.0405, 0.1598, 0.6681], ["O", 0.0071, 0.4163, 0.9044], ["O", 0.6179, 0.7366, 0.9574], ["Al", 0.0515, 0.1535, 0.9361], ["O", 0.8751, 0.4854, 0.8635], ["O", 0.4678, 0.9501, 0.7427], ["O", 0.3513, 0.2655, 0.8634], ["O", 0.1918, 0.4945, 0.7013], ["Al", 0.7433, 0.3273, 0.7275], ["Al", 0.4925, 0.3377, 0.9486], ["Al", 0.0871, 0.7407, 0.7611], ["Al", 0.8711, 0.955, 0.8888], ["Al", 0.0065, 0.8885, 0.8428], ["O", 0.7014, 0.8512, 0.8721], ["O", 0.3794, 0.8119, 0.8793], ["Al", 0.902, 0.8495, 0.7695], ["Al", 0.2602, 0.9485, 0.6823], ["O", 0.6484, 0.7062, 0.8164], ["Al", 0.442, 0.3375, 0.7693], ["Al", 0.3082, 0.166, 0.8958], ["N", 0.9036, 0.693, 0.7555], ["O", 0.6085, 0.1764, 0.7082], ["O", 0.6424, 0.5118, 0.8637], ["N", 0.07, 0.1774, 0.7068], ["Al", 0.6616, 0.6858, 0.8561], ["O", 0.7371, 0.9693, 0.7061], ["O", 0.1124, 0.3738, 0.7527], ["Al", 0.1262, 0.2732, 0.7821], ["O", 0.4566, 0.3172, 0.9114], ["O", 0.5994, 0.9347, 0.9148], ["Al", 0.3719, 0.4874, 0.8248], ["O", 0.3266, 0.1024, 0.808], ["O", 0.0128, 0.9982, 0.653], ["O", 0.9848, 0.4848, 0.9573], ["Al", 0.3449, 0.7772, 0.7275], ["Al", 0.7991, 0.1031, 0.7872], ["Al", 0.9031, 0.07, 0.726], ["Al", 0.3268, 0.4706, 0.6706], ["O", 0.4813, 0.0149, 0.9583], ["O", 0.6849, 0.4418, 0.7152], ["Al", 0.6468, 0.062, 0.9398], ["O", 0.3235, 0.0133, 0.9046], ["O", 0.1763, 0.7617, 0.798], ["Al", 0.1903, 0.624, 0.8145], ["O", 0.368, 0.6469, 0.8085], ["Al", 0.0471, 0.4662, 0.7321], ["N", 0.7043, 0.3534, 0.6567], ["Al", 0.3338, 0.6312, 0.8778], ["O", 0.7575, 0.2203, 0.8071], ["O", 0.9908, 0.9997, 0.7475], ["O", 0.4849, 0.7417, 0.7362], ["O", 0.8041, 0.5544, 0.9172], ["O", 0.8721, 0.1415, 0.6549], ["O", 0.7329, 0.8204, 0.7579], ["Al", 0.4652, 0.1042, 0.7344], ["O", 0.3615, 0.1701, 0.9611], ["O", 0.0834, 0.7311, 0.8963], ["O", 0.173, 0.9044, 0.8489], ["N", 0.6753, 0.6593, 0.7045], ["O", 0.1615, 0.65, 0.7436], ["O", 0.1634, 0.88, 0.9583], ["Al", 0.7102, 0.9987, 0.6696], ["O", 0.7577, 0.4876, 0.8083], ["N", 0.5125, 0.5184, 0.657], ["O", 0.8276, 0.7228, 0.6486], ["O", 0.1571, 0.1192, 0.9143], ["Al", 0.5457, 0.805, 0.8109], ["O", 0.1457, 0.8469, 0.6505], ["O", 0.6629, 0.3729, 0.9607], ["Al", 0.645, 0.1265, 0.8368], ["N", 0.9662, 0.1391, 0.7996], ["Al", 0.6696, 0.6949, 0.6658], ["O", 0.0056, 0.0161, 0.9621], ["Al", 0.5825, 0.9257, 0.8776], ["O", 0.7103, 0.12, 0.8717], ["Al", 0.9895, 0.8174, 0.6687], ["Al", 0.1948, 0.9355, 0.8009], ["Al", 0.2086, 0.3379, 0.724], ["Al", 0.0313, 0.1927, 0.8361], ["O", 0.1874, 0.3155, 0.6527], ["Al", 0.4451, 0.6029, 0.9407], ["Al", 0.8624, 0.2269, 0.895], ["O", 0.5565, 0.9352, 0.8371], ["Al", 0.4208, 0.243, 0.83], ["Al", 0.0014, 0.8677, 0.9455], ["O", 0.8653, 0.743, 0.8607], ["O", 0.0197, 0.4799, 0.8116], ["Al", 0.2397, 0.8567, 0.8802], ["O", 0.9101, 0.1074, 0.9106], ["N", 0.4479, 0.5733, 0.8608], ["O", 0.8693, 0.4008, 0.757], ["O", 0.581, 0.2461, 0.8426], ["Al", 0.3298, 0.0094, 0.9441], ["O", 0.8586, 0.7174, 0.9625], ["O", 0.2993, 0.6107, 0.9606], ["Al", 0.5564, 0.4663, 0.6944], ["O", 0.0875, 0.909, 0.6993], ["Al", 0.4849, 0.4528, 0.8848], ["O", 0.264, 0.2723, 0.7585], ["O", 0.9031, 0.3938, 0.7056], ["O", 0.5828, 0.0363, 0.6548], ["O", 0.3217, 0.0807, 0.7142], ["O", 0.5682, 0.5908, 0.9137], ["O", 0.0057, 0.8867, 0.8045], ["Al", 0.8742, 0.4733, 0.6743], ["Al", 0.6415, 0.5548, 0.7964], ["N", 0.4705, 0.4041, 0.8087], ["O", 0.7567, 0.2408, 0.9253], ["Al", 0.1367, 0.4798, 0.9363], ["Al", 0.7139, 0.4265, 0.845], ["O", 0.5642, 0.5291, 0.7606], ["O", 0.1814, 0.9291, 0.7603], ["O", 0.4487, 0.4595, 0.9625], ["O", 0.0334, 0.533, 0.654], ["Al", 0.1977, 0.6308, 0.6754], ["Al", 0.9088, 0.6404, 0.886], ["Al", 0.6278, 0.9305, 0.7449], ["N", 0.2912, 0.8031, 0.6921], ["Al", 0.8563, 0.4052, 0.7946], ["O", 0.3763, 0.4113, 0.7051], ["O", 0.5279, 0.2484, 0.7577], ["O", 0.6316, 0.941, 0.7858], ["Al", 0.0194, 0.4541, 0.8636], ["O", 0.2955, 0.5429, 0.9121], ["O", 0.7943, 0.1102, 0.749], ["O", 0.7356, 0.0427, 0.9693]]}, "structure_after_r2scan": {"lattice_angstrom": [[9.567, 5.524, 0.0], [-9.567, 5.524, 0.0], [0.0, 0.0, 45.757]], "sites_fractional": [["Ga", 0.0097, 0.5056, 0.6138], ["Ga", 0.1699, 0.8348, 0.612], ["Ga", 0.0042, 0.9969, 0.6126], ["Ga", 0.1748, 0.3302, 0.6116], ["Ga", 0.3374, 0.6607, 0.6131], ["Ga", 0.346, 0.1591, 0.6175], ["Ga", 0.5051, 0.4952, 0.6153], ["Ga", 0.6707, 0.8342, 0.6104], ["Ga", 0.5127, 0.0027, 0.6146], ["Ga", 0.68, 0.3403, 0.616], ["Ga", 0.8348, 0.6716, 0.6102], ["Ga", 0.842, 0.1678, 0.6139], ["N", 0.1747, 0.6691, 0.5994], ["N", 0.3432, 0.9975, 0.5999], ["N", 0.1776, 0.1625, 0.6003], ["N", 0.34, 0.4969, 0.5988], ["N", 0.501, 0.832, 0.5998], ["N", 0.5056, 0.3294, 0.6011], ["N", 0.6641, 0.6637, 0.5979], ["N", 0.8388, 0.0009, 0.5984], ["N", 0.6766, 0.17, 0.5997], ["N", 0.8427, 0.5061, 0.5995], ["N", 0.004, 0.834, 0.5972], ["N", 0.0072, 0.3357, 0.6002], ["Ga", 0.1676, 0.6671, 0.5566], ["Ga", 0.3352, 0.0007, 0.5571], ["Ga", 0.1691, 0.1656, 0.5572], ["Ga", 0.3349, 0.4998, 0.5565], ["Ga", 0.4992, 0.8336, 0.5567], ["Ga", 0.5002, 0.3323, 0.5579], ["Ga", 0.6652, 0.6654, 0.5558], ["Ga", 0.8344, 0.0007, 0.5561], ["Ga", 0.668, 0.1675, 0.5572], ["Ga", 0.834, 0.5, 0.5568], ["Ga", 0.0005, 0.8338, 0.5555], ["Ga", 0.0004, 0.3336, 0.5569], ["N", 0.0, 0.5, 0.5424], ["N", 0.1667, 0.8333, 0.5424], ["N", 0.0, 0.0, 0.5424], ["N", 0.1667, 0.3333, 0.5424], ["N", 0.3333, 0.6667, 0.5424], ["N", 0.3333, 0.1667, 0.5424], ["N", 0.5, 0.5, 0.5424], ["N", 0.6667, 0.8333, 0.5424], ["N", 0.5, 0.0, 0.5424], ["N", 0.6667, 0.3333, 0.5424], ["N", 0.8333, 0.6667, 0.5424], ["N", 0.8333, 0.1667, 0.5424], ["Ga", 0.0, 0.5, 0.4997], ["Ga", 0.1667, 0.8333, 0.4997], ["Ga", 0.0, 0.0, 0.4997], ["Ga", 0.1667, 0.3333, 0.4997], ["Ga", 0.3333, 0.6667, 0.4997], ["Ga", 0.3333, 0.1667, 0.4997], ["Ga", 0.5, 0.5, 0.4997], ["Ga", 0.6667, 0.8333, 0.4997], ["Ga", 0.5, 0.0, 0.4997], ["Ga", 0.6667, 0.3333, 0.4997], ["Ga", 0.8333, 0.6667, 0.4997], ["Ga", 0.8333, 0.1667, 0.4997], ["N", 0.1667, 0.6667, 0.4857], ["N", 0.3333, 1.0, 0.4857], ["N", 0.1667, 0.1667, 0.4857], ["N", 0.3333, 0.5, 0.4857], ["N", 0.5, 0.8333, 0.4857], ["N", 0.5, 0.3333, 0.4857], ["N", 0.6667, 0.6667, 0.4857], ["N", 0.8333, 1.0, 0.4857], ["N", 0.6667, 0.1667, 0.4857], ["N", 0.8333, 0.5, 0.4857], ["N", 0.0, 0.8333, 0.4857], ["N", 1.0, 0.3333, 0.4857], ["Ga", 0.1667, 0.6667, 0.4429], ["Ga", 0.3333, 1.0, 0.4429], ["Ga", 0.1667, 0.1667, 0.4429], ["Ga", 0.3333, 0.5, 0.4429], ["Ga", 0.5, 0.8333, 0.4429], ["Ga", 0.5, 0.3333, 0.4429], ["Ga", 0.6667, 0.6667, 0.4429], ["Ga", 0.8333, 1.0, 0.4429], ["Ga", 0.6667, 0.1667, 0.4429], ["Ga", 0.8333, 0.5, 0.4429], ["Ga", 0.0, 0.8333, 0.4429], ["Ga", 1.0, 0.3333, 0.4429], ["N", 0.0, 0.5, 0.4289], ["N", 0.1667, 0.8333, 0.4289], ["N", 0.0, 0.0, 0.4289], ["N", 0.1667, 0.3333, 0.4289], ["N", 0.3333, 0.6667, 0.4289], ["N", 0.3333, 0.1667, 0.4289], ["N", 0.5, 0.5, 0.4289], ["N", 0.6667, 0.8333, 0.4289], ["N", 0.5, 0.0, 0.4289], ["N", 0.6667, 0.3333, 0.4289], ["N", 0.8333, 0.6667, 0.4289], ["N", 0.8333, 0.1667, 0.4289], ["Ga", 0.0, 0.5, 0.3861], ["Ga", 0.1667, 0.8333, 0.3861], ["Ga", 0.0, 0.0, 0.3861], ["Ga", 0.1667, 0.3333, 0.3861], ["Ga", 0.3333, 0.6667, 0.3861], ["Ga", 0.3333, 0.1667, 0.3861], ["Ga", 0.5, 0.5, 0.3861], ["Ga", 0.6667, 0.8333, 0.3861], ["Ga", 0.5, 0.0, 0.3861], ["Ga", 0.6667, 0.3333, 0.3861], ["Ga", 0.8333, 0.6667, 0.3861], ["Ga", 0.8333, 0.1667, 0.3861], ["N", 0.1667, 0.6667, 0.3722], ["N", 0.3333, 1.0, 0.3722], ["N", 0.1667, 0.1667, 0.3722], ["N", 0.3333, 0.5, 0.3722], ["N", 0.5, 0.8333, 0.3722], ["N", 0.5, 0.3333, 0.3722], ["N", 0.6667, 0.6667, 0.3722], ["N", 0.8333, 1.0, 0.3722], ["N", 0.6667, 0.1667, 0.3722], ["N", 0.8333, 0.5, 0.3722], ["N", 0.0, 0.8333, 0.3722], ["N", 1.0, 0.3333, 0.3722], ["H", 0.3333, 1.0, 0.3499], ["H", 0.1667, 0.1667, 0.3499], ["H", 0.3333, 0.5, 0.3499], ["H", 0.5, 0.8333, 0.3499], ["H", 0.6667, 0.6667, 0.3499], ["H", 0.6667, 0.1667, 0.3499], ["H", 0.8333, 0.5, 0.3499], ["H", 0.0, 0.8333, 0.3499], ["H", 1.0, 0.3333, 0.3499], ["Ga", 0.9912, 0.499, 0.9986], ["Ga", 0.161, 0.8374, 0.9998], ["Ga", 0.9946, 0.0, 1.0], ["Ga", 0.1565, 0.3339, 0.9969], ["Ga", 0.3228, 0.6636, 0.0001], ["Ga", 0.3292, 0.1686, 0.002], ["Ga", 0.4904, 0.5026, 0.0025], ["Ga", 0.6604, 0.8351, 0.9952], ["Ga", 0.4973, 0.0041, 0.0001], ["Ga", 0.6625, 0.3396, 0.0013], ["Ga", 0.8298, 0.6733, 0.0007], ["Ga", 0.8209, 0.1557, 0.0008], ["N", 0.1576, 0.668, 0.0128], ["N", 0.3287, 0.0005, 0.0143], ["N", 0.1621, 0.1709, 0.0127], ["N", 0.3203, 0.4964, 0.0148], ["N", 0.4941, 0.8337, 0.0121], ["N", 0.4949, 0.3357, 0.015], ["N", 0.6608, 0.6676, 0.014], ["N", 0.8278, 0.9919, 0.0148], ["N", 0.6609, 0.1718, 0.0144], ["N", 0.8307, 0.5053, 0.0137], ["N", 0.9985, 0.837, 0.0146], ["N", 0.9901, 0.3302, 0.0126], ["Ga", 0.1653, 0.667, 0.0561], ["Ga", 0.3329, 0.9996, 0.0569], ["Ga", 0.1655, 0.1678, 0.0562], ["Ga", 0.3308, 0.4988, 0.057], ["Ga", 0.5005, 0.8333, 0.0556], ["Ga", 0.4998, 0.3339, 0.0573], ["Ga", 0.6665, 0.6678, 0.0564], ["Ga", 0.8321, 0.9976, 0.0567], ["Ga", 0.666, 0.1674, 0.0569], ["Ga", 0.8337, 0.5012, 0.0566], ["Ga", 0.0001, 0.8341, 0.0569], ["Ga", 0.9991, 0.3329, 0.0559], ["N", 0.0, 0.5, 0.0707], ["N", 0.1667, 0.8333, 0.0707], ["N", 0.0, 0.0, 0.0707], ["N", 0.1667, 0.3333, 0.0707], ["N", 0.3333, 0.6667, 0.0707], ["N", 0.3333, 0.1667, 0.0707], ["N", 0.5, 0.5, 0.0707], ["N", 0.6667, 0.8333, 0.0707], ["N", 0.5, 0.0, 0.0707], ["N", 0.6667, 0.3333, 0.0707], ["N", 0.8333, 0.6667, 0.0707], ["N", 0.8333, 0.1667, 0.0707], ["Ga", 0.0, 0.5, 0.1135], ["Ga", 0.1667, 0.8333, 0.1135], ["Ga", 0.0, 0.0, 0.1135], ["Ga", 0.1667, 0.3333, 0.1135], ["Ga", 0.3333, 0.6667, 0.1135], ["Ga", 0.3333, 0.1667, 0.1135], ["Ga", 0.5, 0.5, 0.1135], ["Ga", 0.6667, 0.8333, 0.1135], ["Ga", 0.5, 0.0, 0.1135], ["Ga", 0.6667, 0.3333, 0.1135], ["Ga", 0.8333, 0.6667, 0.1135], ["Ga", 0.8333, 0.1667, 0.1135], ["N", 0.1667, 0.6667, 0.1275], ["N", 0.3333, 1.0, 0.1275], ["N", 0.1667, 0.1667, 0.1275], ["N", 0.3333, 0.5, 0.1275], ["N", 0.5, 0.8333, 0.1275], ["N", 0.5, 0.3333, 0.1275], ["N", 0.6667, 0.6667, 0.1275], ["N", 0.8333, 1.0, 0.1275], ["N", 0.6667, 0.1667, 0.1275], ["N", 0.8333, 0.5, 0.1275], ["N", 0.0, 0.8333, 0.1275], ["N", 1.0, 0.3333, 0.1275], ["Ga", 0.1667, 0.6667, 0.1703], ["Ga", 0.3333, 1.0, 0.1703], ["Ga", 0.1667, 0.1667, 0.1703], ["Ga", 0.3333, 0.5, 0.1703], ["Ga", 0.5, 0.8333, 0.1703], ["Ga", 0.5, 0.3333, 0.1703], ["Ga", 0.6667, 0.6667, 0.1703], ["Ga", 0.8333, 1.0, 0.1703], ["Ga", 0.6667, 0.1667, 0.1703], ["Ga", 0.8333, 0.5, 0.1703], ["Ga", 0.0, 0.8333, 0.1703], ["Ga", 1.0, 0.3333, 0.1703], ["N", 0.0, 0.5, 0.1843], ["N", 0.1667, 0.8333, 0.1843], ["N", 0.0, 0.0, 0.1843], ["N", 0.1667, 0.3333, 0.1843], ["N", 0.3333, 0.6667, 0.1843], ["N", 0.3333, 0.1667, 0.1843], ["N", 0.5, 0.5, 0.1843], ["N", 0.6667, 0.8333, 0.1843], ["N", 0.5, 0.0, 0.1843], ["N", 0.6667, 0.3333, 0.1843], ["N", 0.8333, 0.6667, 0.1843], ["N", 0.8333, 0.1667, 0.1843], ["Ga", 0.0, 0.5, 0.227], ["Ga", 0.1667, 0.8333, 0.227], ["Ga", 0.0, 0.0, 0.227], ["Ga", 0.1667, 0.3333, 0.227], ["Ga", 0.3333, 0.6667, 0.227], ["Ga", 0.3333, 0.1667, 0.227], ["Ga", 0.5, 0.5, 0.227], ["Ga", 0.6667, 0.8333, 0.227], ["Ga", 0.5, 0.0, 0.227], ["Ga", 0.6667, 0.3333, 0.227], ["Ga", 0.8333, 0.6667, 0.227], ["Ga", 0.8333, 0.1667, 0.227], ["N", 0.1667, 0.6667, 0.241], ["N", 0.3333, 1.0, 0.241], ["N", 0.1667, 0.1667, 0.241], ["N", 0.3333, 0.5, 0.241], ["N", 0.5, 0.8333, 0.241], ["N", 0.5, 0.3333, 0.241], ["N", 0.6667, 0.6667, 0.241], ["N", 0.8333, 1.0, 0.241], ["N", 0.6667, 0.1667, 0.241], ["N", 0.8333, 0.5, 0.241], ["N", 0.0, 0.8333, 0.241], ["N", 1.0, 0.3333, 0.241], ["H", 0.3333, 1.0, 0.2633], ["H", 0.1667, 0.1667, 0.2633], ["H", 0.3333, 0.5, 0.2633], ["H", 0.5, 0.8333, 0.2633], ["H", 0.6667, 0.6667, 0.2633], ["H", 0.6667, 0.1667, 0.2633], ["H", 0.8333, 0.5, 0.2633], ["H", 0.0, 0.8333, 0.2633], ["H", 1.0, 0.3333, 0.2633], ["O", 0.1771, 0.351, 0.8198], ["Al", 0.5908, 0.6832, 0.7387], ["O", 0.8543, 0.8388, 0.9147], ["O", 0.6591, 0.84, 0.6515], ["Al", 0.7141, 0.6943, 0.9349], ["O", 0.1667, 0.5988, 0.8556], ["Al", 0.8115, 0.4253, 0.9357], ["Al", 0.1323, 0.0312, 0.7284], ["Al", 0.5643, 0.1813, 0.6705], ["O", 0.9118, 0.6419, 0.6897], ["O", 0.9516, 0.2838, 0.8597], ["O", 0.1011, 0.3128, 0.9548], ["O", 0.3851, 0.1187, 0.6571], ["O", 0.3072, 0.6064, 0.6527], ["Al", 0.8067, 0.6305, 0.7203], ["O", 0.9701, 0.0369, 0.8574], ["Al", 0.0341, 0.1597, 0.6685], ["O", 0.9859, 0.4234, 0.9044], ["O", 0.6054, 0.7402, 0.9589], ["Al", 0.0327, 0.1473, 0.9356], ["O", 0.8611, 0.5054, 0.8643], ["O", 0.4536, 0.9536, 0.7436], ["O", 0.3378, 0.2788, 0.8643], ["O", 0.175, 0.4955, 0.7033], ["Al", 0.7325, 0.3289, 0.7282], ["Al", 0.4891, 0.3444, 0.9485], ["Al", 0.0744, 0.7496, 0.7608], ["Al", 0.8479, 0.9576, 0.8884], ["Al", 0.9885, 0.8952, 0.8432], ["O", 0.6792, 0.8601, 0.8712], ["O", 0.3513, 0.8161, 0.8829], ["Al", 0.8874, 0.8553, 0.7696], ["Al", 0.2496, 0.9481, 0.683], ["O", 0.6238, 0.7105, 0.8167], ["Al", 0.4245, 0.3442, 0.7699], ["Al", 0.2987, 0.1786, 0.8966], ["N", 0.8922, 0.7015, 0.7552], ["O", 0.5945, 0.1792, 0.7092], ["O", 0.6222, 0.5221, 0.8641], ["N", 0.0623, 0.1788, 0.7074], ["Al", 0.6392, 0.6939, 0.8564], ["O", 0.732, 0.9752, 0.7059], ["O", 0.0931, 0.3761, 0.7533], ["Al", 0.1096, 0.2785, 0.7828], ["O", 0.4476, 0.3285, 0.9118], ["O", 0.5829, 0.9375, 0.9155], ["Al", 0.3511, 0.4945, 0.8256], ["O", 0.3029, 0.1046, 0.8112], ["O", 0.0071, 0.9993, 0.653], ["O", 0.9751, 0.4864, 0.9576], ["Al", 0.3329, 0.7811, 0.7283], ["Al", 0.7828, 0.1108, 0.788], ["Al", 0.8913, 0.0764, 0.7268], ["Al", 0.3248, 0.468, 0.6694], ["O", 0.4801, 0.0222, 0.9594], ["O", 0.6733, 0.4435, 0.716], ["Al", 0.6428, 0.0685, 0.94], ["O", 0.3167, 0.0278, 0.9061], ["O", 0.1578, 0.7692, 0.7981], ["Al", 0.1716, 0.6358, 0.8162], ["O", 0.3458, 0.6545, 0.8093], ["Al", 0.0346, 0.4731, 0.733], ["N", 0.7013, 0.3501, 0.6565], ["Al", 0.3114, 0.6369, 0.8793], ["O", 0.7374, 0.2262, 0.8078], ["O", 0.9775, 0.0046, 0.7478], ["O", 0.4727, 0.7456, 0.7366], ["O", 0.784, 0.5543, 0.9173], ["O", 0.8674, 0.1417, 0.6545], ["O", 0.7182, 0.8281, 0.7582], ["Al", 0.4486, 0.107, 0.7351], ["O", 0.358, 0.1766, 0.9612], ["O", 0.0527, 0.7747, 0.9052], ["O", 0.1446, 0.8971, 0.8526], ["N", 0.6649, 0.6622, 0.7049], ["O", 0.1489, 0.6567, 0.7443], ["O", 0.1651, 0.8816, 0.9587], ["Al", 0.7056, 0.9998, 0.6695], ["O", 0.7372, 0.4945, 0.8091], ["N", 0.509, 0.5167, 0.657], ["O", 0.8212, 0.7227, 0.6485], ["O", 0.1422, 0.1299, 0.9119], ["Al", 0.5229, 0.812, 0.8124], ["O", 0.138, 0.8491, 0.6507], ["O", 0.6573, 0.3765, 0.961], ["Al", 0.6223, 0.133, 0.8376], ["N", 0.9494, 0.1448, 0.7997], ["Al", 0.6634, 0.6949, 0.6659], ["O", 0.0039, 0.0063, 0.9593], ["Al", 0.5609, 0.9333, 0.8785], ["O", 0.6906, 0.126, 0.8719], ["Al", 0.9811, 0.8161, 0.6691], ["Al", 0.1774, 0.9436, 0.7997], ["Al", 0.194, 0.3466, 0.7241], ["Al", 0.0118, 0.1975, 0.8364], ["O", 0.1822, 0.3142, 0.6525], ["Al", 0.4312, 0.605, 0.9415], ["Al", 0.8479, 0.234, 0.8947], ["O", 0.5256, 0.9405, 0.8383], ["Al", 0.4025, 0.2516, 0.8311], ["Al", 0.0005, 0.8534, 0.9395], ["O", 0.8436, 0.752, 0.8606], ["O", 0.996, 0.4879, 0.8155], ["Al", 0.217, 0.8675, 0.8843], ["O", 0.8926, 0.1113, 0.91], ["N", 0.4268, 0.5823, 0.8613], ["O", 0.8544, 0.4061, 0.7583], ["O", 0.5644, 0.2572, 0.8434], ["Al", 0.3288, 0.0166, 0.9451], ["O", 0.8523, 0.7199, 0.9613], ["O", 0.2882, 0.6089, 0.9616], ["Al", 0.5459, 0.4698, 0.696], ["O", 0.0751, 0.9087, 0.6996], ["Al", 0.4657, 0.4622, 0.8854], ["O", 0.2483, 0.2809, 0.7589], ["O", 0.8914, 0.3949, 0.7066], ["O", 0.578, 0.0373, 0.6549], ["O", 0.3084, 0.0838, 0.7134], ["O", 0.5524, 0.6013, 0.9141], ["O", 0.9911, 0.8934, 0.8046], ["Al", 0.8668, 0.4732, 0.6747], ["Al", 0.6195, 0.5602, 0.7976], ["N", 0.4486, 0.4101, 0.8091], ["O", 0.7413, 0.2448, 0.9247], ["Al", 0.1179, 0.4741, 0.9363], ["Al", 0.6967, 0.4383, 0.8464], ["O", 0.5498, 0.5343, 0.761], ["O", 0.1704, 0.9387, 0.7597], ["O", 0.4441, 0.4643, 0.9628], ["O", 0.027, 0.5341, 0.6545], ["Al", 0.191, 0.6291, 0.6764], ["Al", 0.8854, 0.6562, 0.8876], ["Al", 0.6137, 0.9326, 0.7468], ["N", 0.2816, 0.8032, 0.6924], ["Al", 0.8359, 0.4121, 0.7958], ["O", 0.3645, 0.4162, 0.705], ["O", 0.5032, 0.2484, 0.7587], ["O", 0.6156, 0.9471, 0.7874], ["Al", 0.995, 0.4602, 0.8597], ["O", 0.2757, 0.542, 0.9127], ["O", 0.777, 0.1133, 0.7495], ["O", 0.7462, 0.0601, 0.9673]]}, "definitions": "The barrier for holes is the channel's valence edge less the insulator's, and that for electrons is the insulator's conduction edge less the channel's. By our own rule, the glass's valence edge passes over one filled level for every 20 anions, which in oxides usually puts it 0.2 to 0.7 eV under the highest, and with nitrogen can put it further. Its conduction edge passes over up to as many empty levels that are spread over fewer than ten atoms.", "run_times": ["r²SCAN and HSE06 on the channel's crystal (4 atoms): 11 s on 16 vCPUs (Intel Xeon).", "melt, quench and vibrations of the glass with PET-MAD, 6 runs (124 atoms): 1,336 to 3,092 s each on 4 vCPUs (AMD EPYC, Intel Xeon).", "r²SCAN relaxation of the glass in the DFT code, 6 runs (124 atoms): 96 to 401 s each on 16 vCPUs (AMD EPYC, Intel Xeon).", "levels of the glass in the DFT code, once with HSE06 and twice with dielectric-dependent PBE0, 6 runs (124 atoms): 102 to 258 s each on 16 vCPUs (AMD EPYC, Intel Xeon).", "melt and quench of the insulator on the channel with PET-MAD, 10 runs (310 atoms): 730 to 1,900 s each on 16 vCPUs (AMD EPYC, Intel Xeon).", "r²SCAN relaxation of the stack in the DFT code, 10 runs (400 atoms): 279 to 540 s each on 16 vCPUs (AMD EPYC, Intel Xeon)."]}